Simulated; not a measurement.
{"film": "amorphous InGaZnO₄", "defect": "two H in an oxygen vacancy", "method": "Plane-wave PAW DFT in VASP 6.6.1, with the potentials In_d, Ga_d_GW, Zn, O and H, at 450 eV, in a periodic amorphous cell of about 72 metal atoms, made self-consistent at the one k-point (¼, ¼, ¼). Each run begins with a rough one in PBEsol, which in a charged cell gives a BRMIX warning, as it starts from neutral atoms. Every run is a single point at a structure that r²SCAN relaxed in our DFT code, in a cell that a learned potential had quenched. A defect's structure is a minimum from a search about one site. It needn't be the lowest there, nor its charge the stable one. The cell has one defect for about 100 O, and a uniform background cancels any charge. Its O are matched to the perfect film's by the least movement, which also names any vacant site, and a distance from the defect is from the nearest of that site and its H. r²SCAN and LAK are meta-GGAs, and HSE06 is a screened hybrid. A shift is a core electron's binding energy, as XPS sees it, less its element's mean in the perfect cell. An initial-state shift has no hole, and is that of the depth of r²SCAN's 1s level, for the metals too. A shift with the hole comes from the cost in total energy of taking an electron from one atom's O 1s, In 3d, Ga 2p or Zn 2p shell and out of the cell, while the valence electrons relax, without spin, and the atoms and the other core electrons are held. That cost less the 1s level's depth is set against its mean over eight O, or two atoms of that metal, drawn at random from the perfect cell, and the difference is added to the initial-state shift. A defect's cell is aligned with the perfect one on the levels of the half of the atoms that lie furthest from the defect. The atoms described are any hydroxyl's O, the nearest metal to any H on metal and, where electrons are trapped, the nearby metal or pair of metals whose spheres gain most s electrons in r²SCAN. Beside an H, those must also match the metals that hold the electrons in our DFT code. If that leaves no O or no metal, the most changed one is added, which is that within 4 Å whose 1s level the defect moves most, up or down. In, Ga and Zn count as bonded to O within 2.65, 2.35 and 2.5 Å, and to H within 2.45, 2.2 and 2.25, and H to O within 1.3.", "film's_making": "The film is modelled by 8 cubic, periodic and stoichiometric cells of 168 atoms, with no surface and no hydrogen of their own. A learned potential cooled each from a melt, at 10 K/ps from 1,900 to 700 K, at no pressure. r²SCAN relaxed the cells to zero pressure, though a cube keeps a shear stress of about 1 GPa, and aged them: it put a vacancy (neutral, and +2) or a proton at each O, or a hydride beside each metal atom, relaxed, undid that and relaxed again, and kept any form that was over 0.04 eV lower with no O–O or metal–metal bond. A wider search can still find lower ones. A sputtered or ALD film isn't made so, and its structure may differ.", "known_errors": "An initial-state shift can have the wrong sign beside a defect: in our first 450 or so defects, r²SCAN's hole added 0.4 to 1.0 eV at a hydroxyl, and took 0.3 to 1.0 eV from a metal with trapped electrons, 0.2 ± 0.1 from a hydride's metal and 0.1 ± 0.2 from an O beside a vacancy. Beside a charged defect that was alone, with no free carriers, the shifts would be roughly 0.2 eV higher for each positive charge and lower for each negative one, which can be 100% of them, and that isn't added. The few drawn atoms leave the zero of the shifts with a hole unsure by about 0.04 eV, or 8% of a shift of 0.5 eV. In five defects' cells, a cutoff of 600 eV or four k-points moved r²SCAN's shifts by at most 0.01 eV, or 2% of their mean size. Between gases, such shifts were within about 5% of those of PySCF with all electrons, though each metal had only two or three gases. No larger cell was tried, and no second code has repeated a film.", "lab_check": "Against hydroxyls' measured O 1s shifts in eight crystalline hydroxides and oxyhydroxides, r²SCAN's were 14% (0.16 eV) off on average, mostly too small, which passes our bar of 25%. LAK's and HSE06's were 12% off. In amorphous InGaZnO₄, ZnGa₂O₄ and ZnAl₂O₄, seven separations of O 1s from a metal's line, less the same in that metal's own oxide, were 92% (0.23 eV) off in r²SCAN, which misses that bar, though the sources themselves scatter by 0.1 to 0.3 eV. The shifts of metal–metal bonds in GaSe and InSe had the right sign and were 33% too small, but are too few for a test. No shift at a vacancy or a hydride was checked.", "series": "XPS shifts: pairs of H in oxygen vacancies in amorphous InGaZnO₄", "cell": {"name": "cell 6, site 132", "atoms_with_no_defect": "In24 Ga24 Zn24 O96", "side_Å": 12.75, "film's_density_g/cm³": 5.84}, "charge": "0", "hydrogen_is": "two H on metals", "metals_about_the_vacant_site_in_the_perfect_film": "GaZn3", "atoms_within_4_Å_of_the_defect_or_described_below,_by_their_numbers_in_this_cell,_xyz_in_Å": "the vacant site: 0.44 -0.04 -0.01; H 167: 0.00 0.00 0.00; H 168: 2.05 -0.14 -1.22; Zn 71: -1.24 -0.98 -0.17; Zn 63: 0.49 0.45 -1.63; Zn 70: 3.15 0.81 -2.15; In 20: 2.06 -1.96 -2.92; Zn 55: 2.10 -1.75 0.87; O 153: 3.95 -0.97 -2.71; O 81: 1.59 2.26 -2.14; O 132: 0.25 -1.00 -2.94; O 137: 3.79 -0.65 0.70; O 93: 1.89 -2.82 -0.79; O 76: 3.83 1.95 -0.67; O 112: -0.81 1.03 2.51; Ga 45: -0.86 2.42 1.26; O 75: -2.27 1.78 0.26; O 117: -1.07 1.64 -2.23; O 98: 1.11 -1.54 2.50; O 86: 2.14 1.32 2.11; Ga 34: 3.59 1.21 1.02; O 134: -1.08 -2.76 -1.07; O 125: -2.84 -0.54 -1.28; O 72: -2.37 -1.66 1.33; In 19: -0.97 -1.16 2.82; In 23: 5.12 -1.07 -0.94; O 150: 0.44 3.25 0.33; Ga 41: -2.70 1.30 -1.44; O 82: 3.75 1.52 -3.94; Ga 46: 2.73 3.45 -1.18; Zn 67: 1.87 2.36 -4.11; In 22: -1.74 -1.81 -2.99; Zn 54: 2.19 -0.14 3.49; Ga 39: 0.37 -3.99 -0.56", "atoms": [{"line": "O 1s of atom 86", "is": "the most changed O within 4 Å", "neighbours_(and_how_many_O_each_metal_has)": "Ga at 1.82 Å (4 O), Zn at 1.92 Å (4 O), Zn at 2.01 Å (4 O)", "from_the_defect_Å": 3.04, "in_the_perfect_film": "Ga at 1.87 Å (4 O), Zn at 1.96 Å (4 O), Zn at 2.14 Å (4 O), Ga at 2.24 Å (5 O)", "moved_from_there_Å": 0.16, "initial-state_shift_in_r²SCAN_eV": -0.46, "of_which_the_change_from_the_perfect_film_eV": -0.63, "shift_with_the_hole_eV": {"r²SCAN": -0.4, "LAK": -0.39, "HSE06": -0.45}}, {"line": "Zn 2p of atom 71", "is": "the nearest metal to an H on metal", "neighbours": "O at 1.99, 1.99 and 2.00 Å; H at 1.59 Å; nearest metal Zn at 2.69 Å", "from_the_defect_Å": 1.59, "in_the_perfect_film": "O at 1.94, 1.99, 1.99 and 1.99 Å; nearest metal Zn at 2.93 Å", "moved_from_there_Å": 0.07, "initial-state_shift_in_r²SCAN_eV": 0.66, "of_which_the_change_from_the_perfect_film_eV": 0.47, "shift_with_the_hole_eV": {"r²SCAN": 0.19, "LAK": 0.18, "HSE06": 0.18}}, {"line": "Zn 2p of atom 63", "is": "the nearest metal to an H on metal", "neighbours": "O at 1.97, 2.05 and 2.18 Å; H at 1.72 and 1.77 Å; nearest metal Zn at 2.69 Å", "from_the_defect_Å": 1.7, "in_the_perfect_film": "O at 1.89, 1.95, 1.99 and 1.99 Å; nearest metal Zn at 2.93 Å", "moved_from_there_Å": 0.27, "initial-state_shift_in_r²SCAN_eV": 0.58, "of_which_the_change_from_the_perfect_film_eV": 0.44, "shift_with_the_hole_eV": {"r²SCAN": 0.11, "LAK": 0.08, "HSE06": 0.11}}], "other_atoms_within_4_Å": {"columns": "the atom (and its neighbours), its distance from the defect in Å, its initial-state shift in r²SCAN, and the change in that from the perfect film, in eV", "rows": ["Zn 70 (4 O and 1 H, was 4 O) 1.72 0.39 -0.04", "In 20 (5 O) 2.49 0.33 0.01", "Zn 55 (4 O) 2.54 0.50 0.30", "O 153 (In2Zn2, was In2Zn) 2.55 0.24 -0.13", "O 81 (InGaZn3) 2.61 -0.12 -0.34", "O 132 (In2Zn) 2.64 -0.67 -0.32", "O 137 (InGaZn2) 2.64 0.73 0.02", "O 93 (In2GaZn) 2.72 0.49 -0.03", "O 76 (Ga2Zn) 2.80 0.16 0.06", "O 112 (InGa2) 2.84 -0.26 0.03", "Ga 45 (4 O, was 5 O) 2.86 -0.03 -0.12", "O 75 (Ga2Zn) 2.90 -0.62 -0.08", "O 117 (In2GaZn) 2.97 0.27 -0.11", "O 98 (InZn3) 3.00 0.22 0.14", "Ga 34 (4 O) 3.04 0.10 -0.11", "O 134 (In2GaZn) 3.15 -0.43 -0.10", "O 125 (In2GaZn) 3.16 -0.01 -0.12", "O 72 (In3Zn) 3.18 -0.01 -0.04", "In 19 (5 O) 3.20 0.02 0.17", "In 23 (5 O) 3.22 0.32 0.04", "O 150 (In2Ga, was In2Ga2) 3.30 -0.31 -0.23", "Ga 41 (4 O) 3.33 -0.25 -0.16", "O 82 (GaZn3) 3.60 0.11 -0.09", "Ga 46 (5 O, was 6 O) 3.65 0.01 -0.01", "Zn 67 (5 O) 3.82 -0.50 -0.03", "In 22 (6 O) 3.90 -0.24 -0.18", "Zn 54 (4 O) 3.91 -0.49 -0.18", "Ga 39 (5 O) 3.99 0.06 -0.05"]}, "initial-state_shifts_in_r²SCAN_of_the_cell's_95_O": {"mean_change_from_the_perfect_film_of_the_16_within_4_Å_eV": -0.12, "greatest_eV": {"here": 0.88, "at_the_same_sites_in_the_perfect_film": 0.78}, "number_over_+0.8_eV": {"here": 1, "at_the_same_sites_in_the_perfect_film": 0}}, "mean_seconds_for_one_hole_on_16_vCPUs,_with_the_last_two_starting_from_r²SCAN's_orbitals": {"the start in PBEsol": 284, "r²SCAN": 486, "LAK": 510, "HSE06": 3122}, "run_times": ["r²SCAN ground state, with core levels and field gradients, in VASP, 2 runs (168 to 169 atoms): 497 to 660 s each on 16 vCPUs (AMD EPYC, Intel Xeon).", "single points with a core hole in r²SCAN, then LAK, then HSE06, in VASP, 3 runs (169 atoms): 3,220 to 5,027 s each on 16 vCPUs (AMD EPYC).", "LAK ground state, with core levels and field gradients, in VASP (169 atoms): 1,090 s on 16 vCPUs (AMD EPYC).", "HSE06 ground state, with core levels and field gradients, in VASP (169 atoms): 3,977 s on 16 vCPUs (AMD EPYC)."]}